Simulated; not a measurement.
{"formula": "K4MnNp3Te8", "space_group": "R-3m", "property": "Mössbauer parameters", "of": {"nucleus": "237Np"}, "method": {"name": "r²SCAN+rVV10", "program": "dft", "known_error": "In our tests its isomer shifts missed 6 measured ones by 6 mm/s on average, of a range of 92."}, "notes": ["The parameters are for atoms at rest. They are calculated with harder PAW data than usual. Velocities are for the γ ray of 59.54 keV. The coupling is eQVzz, for the ground level's tabulated quadrupole moment Q of +3886 mb (Stone, IAEA, INDC(NDS)-0833, 2021).", "The isomer shift is against NpAl₂, from the density at the nucleus by a straight line that is fitted to the measured shifts of 6 sites. So few sites, of which only one is in a metal, make the known error itself unsure. The one of Np(VI) was missed by 16 mm/s when it was left out of the fit. We haven't compared this nucleus's calculated couplings with measured ones.", "Spin–orbit coupling is left out, which can move the gradients at and beside Np and Te. In our tests it moved some heavy elements' by next to nothing, and Bi's in Bi₂Se₃ by over half.", "The gradients are those of the magnetic state, whose order, uneven filling of the orbitals or slight distortion can give a site a gradient or an asymmetry that the structure's symmetry forbids.", "The remaining notes are on the crystal's structure and ground state.", "A partly filled 5f shell has several states in r²SCAN, and a calculation can end in one that is up to 0.1 eV per atom above the lowest, with another gap and another ranking of the magnetic orders. In our tests, r²SCAN's volumes for metals with moments on uranium, plutonium or americium ran from 6% too small to 15% too large.", "The ground state's moments on neptunium are the spins alone, without the orbital moments that spin–orbit coupling brings. The real moments on neptunium, and their order, may be quite different, and in many such metals they vanish.", "r²SCAN+rVV10 can give a metal moments that are too large, or that the real one lacks, and can choose the wrong order."], "caution": "The crystal's structure or ground state is in some doubt; see the notes after the results.", "structure": {"cell": {"a": 8.984, "c": 24.213}, "sites": [["K", "3a", 0, 0, 0], ["K", "9e", 0.5, 0, 0], ["Mn", "3b", 0, 0, 0.5], ["Np", "9d", 0.5, 0, 0.5], ["Te", "6c", 0, 0, 0.239], ["Te", "18h", 0.1608, 0.8392, 0.569]], "relaxed_in": "r²SCAN+rVV10", "starting_structure": "a calculated one from the Alexandria database"}, "values": {"sites": {"Np": {"isomer_shift_mm_per_s": 17, "quadrupole_coupling_mm_per_s": null}}}, "ground_state": {"method": "r²SCAN+rVV10", "program": "dft", "energy_above_hull_meV_per_atom": 0, "magnetic_order": "ferromagnetic", "kind_of_order_is_decided_in_this_method": false}, "notes_on_the_results": {"notes": ["At Np the calculation gives a quadrupole coupling eQVzz of −15.98 mm/s, from Vzz = −8.16 at right angles to c and η = 0.97, with Vzz in 10²¹ V/m².", "No quadrupole coupling is given as a value, since the f shell may be partly filled, and this calculation can't be relied on for which of its orbitals are filled.", "No hyperfine field is given, since at Np it usually comes mostly from the 5f electrons' orbital moment, which needs spin–orbit coupling.", "The remaining notes are on the crystal's structure and ground state.", "The magnetic order is undecided, since the lowest states are too close to rank with confidence.", "The ground state's Fermi level lies about 0.5 eV below a gap of about 0.5 eV, with 1 hole between them for every 16 atoms. DFT can miss strong correlation in the 5f bands of neptunium, so the real states at the Fermi level may be quite different.", "Spin–orbit coupling takes the ground state's density of states at the Fermi level from 0.15 to 0.23 per eV per atom."]}, "run_times": {"this_property": ["r²SCAN+rVV10 single point with electric field gradients, 2 runs (16 atoms, spin-polarised, 800 eV cutoff): 12 min (196 k-points) and 14 min (7×7×7 k-mesh) on 16 vCPUs (Intel Xeon)."]}}